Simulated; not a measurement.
{"formula": "K4PbNp3O12", "space_group": "Im-3m", "property": "refractive index and optical absorption", "method": {"name": "r²SCAN by independent particles, moved to HSE06's gap, without excitons, local fields, phonons or spin–orbit coupling", "program": "dft", "known_error": "We have no test on magnets, and in our tests on 54 other crystals with direct gaps over 1.2 eV, it missed the refractive index measured below the gap by 3% on average."}, "notes": ["In a magnet one shift for all transitions is crude, and those within an ion's own shell, which colour many such crystals, are missing. With Pb and Np, spin–orbit coupling could lower the edge by anything from almost nothing to about 1.2 eV, and no value from this spectrum is corrected for that. If p, d or f levels of Pb and Np form a band edge, spin–orbit coupling mixes them, which can brighten a weak or forbidden transition, though not one that parity forbids. r²SCAN misplaces the f levels of Np, so the transitions from or to them are unreliable.", "Spin–orbit coupling, which is left out, splits a partly filled f shell, and may change the gap and this spectrum markedly.", "The onsets share the error of HSE06's gap. We have no test on such magnets, and in our tests on four magnetic dioxides of actinides HSE06 missed the measured gap by 0.3 eV on average.", "The remaining notes are on the crystal's structure and ground state.", "A partly filled 5f shell has several states in r²SCAN, and a calculation can end in one that is up to 0.1 eV per atom above the lowest, with another gap and another ranking of the magnetic orders.", "The ground state's moments on neptunium are the spins alone, without the orbital moments that spin–orbit coupling brings. The real moments on neptunium, and their order, may be quite different, or they may vanish.", "r²SCAN puts the filled 5f levels of neptunium too high and the empty ones too low, so the real gap may be much wider than r²SCAN's, as it was by 1.5 to 2 eV in our tests of three dioxides.", "With spin–orbit coupling a gap in r²SCAN is usually too narrow, so it needn't be nearer the real one than the gap without.", "r²SCAN can choose the wrong magnetic order, or give one to a crystal that really has none."], "caution": "The crystal's structure or ground state is in some doubt; see the notes after the results.", "values": {"refractive_index_at_long_wavelengths": 2.14, "electronic_permittivity": 4.58, "refractive_index_at_589_nm": 2.24, "abbe_number": 15, "onset_of_direct_absorption_at_1_per_μm_eV": 3.53, "onset_above_band_gap_eV": 0.6, "onset_of_direct_absorption_at_10_per_μm_eV": 3.92, "direct_absorption_at_589_nm_per_μm": 0, "efficiency_of_an_ideal_solar_cell_0.5_μm_thick_by_direct_absorption_percent": 1.4}, "structure": {"cell": {"a": 8.653}, "sites": [["K", "8c", 0.25, 0.25, 0.25], ["Pb", "2a", 0, 0, 0], ["Np", "6b", 0, 0.5, 0.5], ["O", "12d", 0.25, 0, 0.5], ["O", "12e", 0.2795, 0, 0]], "relaxed_in": "r²SCAN", "starting_structure": "a calculated one from the Alexandria database"}, "ground_state": {"method": "r²SCAN", "program": "dft", "energy_above_hull_meV_per_atom": 0, "magnetic_order": "antiferromagnetic"}, "notes_on_the_results": {"notes": ["Every transition is moved up by 1.39 eV, which makes the least direct gap 3.11 eV, as in HSE06. The band gap in HSE06 is 2.93 eV, and without phonons nothing is absorbed between the two. The calculated cell, of 40 atoms, is nearly 8 copies of a smaller one, whose bands it folds together, so the least direct gap here may be an indirect gap of that smaller cell.", "The transition across r²SCAN's least direct gap is forbidden or nearly so: its Kane energy 2|p|²/m is under 0.01 eV. The first transition at that point whose mean Kane energy is 1 eV or more lies 0.85 eV higher.", "Direct absorption that is under 1 per μm, but can still matter in a thick piece, begins at the least direct gap of 3.11 eV.", "Up to 10 eV, the mean ε₂, smoothed by 0.1 eV, has peaks of 4.6 at 4.2 eV, 6.8 at 5.3 eV and 4.6 at 7.8 eV.", "Sunlight (AM1.5G) offers 2.2 mA/cm² above the band gap of 2.93 eV, of which a film 500 nm thick on a mirror, with no reflection at its front, absorbs 0.6 by direct transitions. With only the radiative loss of a perfect absorber with that gap, a film's efficiency would be 1.4%.", "The remaining notes are on the crystal's structure and ground state.", "The ground state's band edges weren't searched for again with spin–orbit coupling, so its gap with that may be too wide."]}, "run_times": {"this_property": ["HSE06 single point with band energies, 2 runs (40 atoms, 3×3×3 k-mesh, bands at 3 k-points, spin-polarised): 4.6 to 7.5 min each on 32 vCPUs.", "PBEsol+U single point, 2 runs (40 atoms, 4 k-points, spin-polarised): 28 to 29 s each on 4 vCPUs (Intel Xeon).", "PBEsol+U search for the lowest filling of the orbitals (40 atoms, 4 k-points, spin-polarised, light settings): 33 s on 4 vCPUs (Intel Xeon).", "r²SCAN single point with independent-particle optics, 2 runs (40 atoms, 54 k-points, spin-polarised): 29 s (1 k-point for the optics, 131 empty bands) and 30 min (204 empty bands, k·p interpolation between the k-points) on 16 vCPUs (Intel Xeon).", "Together these used 15 vCPU-hours."]}}